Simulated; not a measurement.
{"material": "amorphous In₆₂Ga₃₈ oxide", "nominal_atomic_percent": {"Ga": 15.2, "In": 24.8, "O": 60.0}, "how_its_cells_were_made": "The learned potential PET-MAD-S 1.6 cooled 6 melts of about 100 atoms (starting temperature 3100 to 3600 K) at 68 to 79 K/ps, with its pressure corrected to DFT's, to 45% of their starting temperature, and then to 300 K in a few ps. VASP, in r²SCAN+rVV10 without spin, then relaxed each glass's atoms and volume at 0 K. Springs kept the hot anions from pairing. So fast a quench leaves more disorder than a real glass has, and the composition may really crystallise or unmix.", "cell": "Number 5 of 6. One cell's values scatter about the glass's.", "atoms_in_the_cell": {"Ga": 15, "In": 25, "O": 60}, "structure": {"method": "A learned potential's quench, last relaxed in r²SCAN+rVV10 by our DFT code.", "cubic_cell_side_angstrom": 10.878, "positions_angstrom": {"Ga": [[4.66, 7.51, 7.89], [7.85, 6.81, 10.81], [10.13, 6.34, 2.89], [6.45, 2.41, 4.66], [8.75, 8.7, 2.6], [0.57, 0.06, 4.38], [10.75, 7.07, 0.11], [4.61, 9.37, 10.63], [7.63, 2.24, 9.49], [3.5, 1.22, 4.96], [10.74, 10.52, 0.86], [1.83, 5.15, 9.38], [10.45, 10.59, 8.59], [4.03, 7.0, 3.36], [6.83, 5.38, 2.78]], "In": [[8.77, 4.6, 5.36], [8.59, 1.16, 2.98], [6.43, 7.78, 5.2], [0.46, 3.09, 3.91], [8.86, 1.55, 6.36], [4.93, 6.03, 10.73], [6.57, 4.64, 7.79], [0.0, 2.77, 0.38], [2.58, 0.97, 1.85], [5.72, 2.46, 1.42], [4.49, 4.63, 5.37], [1.17, 8.07, 8.03], [8.07, 7.73, 8.04], [1.25, 2.7, 7.07], [2.56, 4.82, 1.8], [2.65, 0.34, 9.65], [9.56, 4.56, 8.66], [3.04, 9.18, 5.43], [3.96, 3.14, 9.82], [7.67, 10.44, 10.68], [10.12, 8.6, 5.64], [5.58, 10.09, 2.93], [5.77, 10.85, 7.47], [1.92, 8.41, 1.88], [1.64, 5.93, 5.27]], "O": [[0.66, 4.31, 8.28], [6.6, 6.19, 1.15], [10.57, 1.17, 7.52], [7.31, 1.61, 0.4], [5.96, 3.18, 9.21], [5.65, 6.22, 3.97], [8.47, 5.67, 3.57], [9.91, 8.97, 7.83], [6.38, 3.65, 2.94], [9.08, 7.27, 1.4], [3.58, 6.9, 1.54], [5.27, 6.12, 6.8], [1.27, 6.86, 9.7], [9.01, 10.34, 1.75], [2.31, 7.81, 3.89], [3.18, 5.36, 3.82], [7.41, 0.48, 8.75], [0.96, 10.54, 2.6], [2.03, 2.92, 2.54], [8.24, 3.05, 7.83], [7.79, 8.48, 9.97], [6.48, 1.09, 3.08], [4.55, 10.53, 9.19], [3.04, 7.83, 7.03], [0.12, 5.16, 4.05], [7.22, 8.91, 3.51], [9.63, 0.16, 4.67], [10.44, 3.27, 5.82], [8.35, 2.62, 4.51], [2.53, 4.26, 6.18], [1.59, 4.08, 0.03], [9.45, 6.28, 9.92], [4.43, 4.21, 0.83], [3.7, 0.16, 3.43], [6.56, 4.07, 5.73], [8.26, 7.91, 5.98], [1.62, 1.53, 5.01], [4.45, 7.79, 9.71], [1.04, 9.71, 5.64], [4.72, 8.61, 4.25], [5.98, 9.68, 0.92], [10.2, 2.3, 2.31], [0.36, 6.97, 6.45], [3.08, 9.82, 0.73], [4.58, 2.62, 4.78], [2.67, 2.1, 8.55], [0.71, 6.29, 1.63], [6.71, 6.12, 9.34], [1.32, 9.98, 8.77], [3.94, 0.01, 6.26], [6.82, 1.0, 5.98], [1.13, 0.99, 0.25], [10.19, 8.1, 3.6], [9.19, 3.27, 10.26], [6.0, 8.69, 7.23], [4.04, 1.57, 0.43], [0.38, 8.79, 0.55], [8.48, 5.64, 7.23], [3.65, 5.14, 9.17], [9.72, 0.08, 10.22]]}}, "density": {"method": "The volume that VASP's r²SCAN+rVV10 gave after the learned potential's quench.", "known_error": "It was 4% from the measured density (root mean square) in 45 oxide glasses and dense films.", "g_per_cm3": 6.29}, "thermal_conductivity": {"method": "Calculated by the harmonic theory of Allen and Feldman, in r²SCAN+rVV10 without spin, by our plane-wave PAW DFT code. That relaxed the cell's atoms again at its volume, to 0.003 eV/Å, and found its force constants by perturbation theory, at 500 eV and Γ. They were interpolated to 4×4×4 wavevectors, with the long-ranged forces of the Born charges. A mode's diffusivity sums its couplings to the others by the heat flux, and we gave that sum's delta function a Gaussian's standard deviation of 1 meV, which is four spacings of the lower half of the modes. The modes have Bose–Einstein statistics, and the structure is frozen at every temperature. Anharmonicity, the long free paths of sound waves, any electrons' heat and a film's interfaces are left out.", "known_error": "It usually reads low, and it failed its check on films. For about 55 bulk oxide glasses at room temperature, it gave a median 0.8 of the measured value, and 0.65 to 1.1 for eight in ten. About a quarter of those were measured as diffusivities, which we multiplied by our own heat capacities. For 19 oxide and nitride films the median was 0.8 too, but that range was 0.5 to 1.6, and it predicted the changes between one laboratory's films no better than assuming none. In–Zn and In–Ga–Zn oxides read 0.45 to 0.75, and no oxide of Hf or Zr could be checked. Other temperatures are nearly unchecked, and the cold values can be much lower still, as Si₃N₄'s was at 100 K.", "at_300_k_w_per_m_k": 0.787, "along_x_y_and_z_at_300_k_w_per_m_k": [0.824, 0.763, 0.773], "by_temperature_w_per_m_k": {"100 K": 0.452, "150 K": 0.588, "200 K": 0.679, "250 K": 0.743, "300 K": 0.787, "400 K": 0.84, "500 K": 0.87, "600 K": 0.887}}, "dielectric_response": {"method": "Perturbation theory in r²SCAN+rVV10 by our DFT code, on a shifted 2×2×2 mesh, with the ions' part from the harmonic modes at Γ. One soft mode can dominate that part in a cell.", "known_error": "These weren't themselves checked against measurements. In 356 oxide cells both constants were a median 2% above those of a method in VASP, whose static constant erred by about 25% against measured oxides. That one was 1.6 to 1.8 times too high for five of nine films with much La or Zr, and only 0.4 to 0.6 of the four highest measured constants, those of Nb₂O₅, SrTa₂O₆, LaLuO₃ and a bismuth borate.", "electronic_dielectric_constant": 4.18, "static_dielectric_constant": 14.3, "mean_born_charges_e": {"Ga": 2.93, "In": 3.27, "O": -2.09}}, "run_times": ["r²SCAN+rVV10 relaxation, perturbation theory with a field and Allen–Feldman sums in our DFT code (100 atoms): 571 s on 16 vCPUs (AMD EPYC)."]}